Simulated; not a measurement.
{"formula": "LaFe3Al2", "space_group": "P6/mmm", "property": "relaxed structure and formation energy", "method": {"name": "r²SCAN", "program": "dft", "known_error": "On magnetic metals in our tests, it missed measured formation enthalpies by 0.08 eV per atom and volumes by 2% on average. Its competing phases and elements may have used any of our builds. Put on one zero, their energies agreed within 0.13 meV per atom in nine of ten, but about one magnetic run in fifty ended in another state."}, "notes": ["A learned potential took the relaxation's first steps, and DFT finished it. No distortion of lower symmetry was looked for, except any that an order of spins or orbitals brings, so the crystal may be unstable against one.", "The hull is built from a list of measured and predicted phases of these elements, in the same method. Most of those were relaxed by a learned potential and then loosely by DFT, which in a few left the potential's cell as it was.", "In our tests the cohesive energies of 22 transition metals missed by 0.4 eV per atom on average, and a compound carries its elements' errors in proportion.", "The states at the Fermi level are averaged over about 0.1 eV.", "The formation energy is relative to double hcp La, ferromagnetic bcc Fe and fcc Al.", "Our list of phases has no other structure of this formula, so none was compared.", "r²SCAN puts the magnetic metals Cr, Fe and Co too low in energy beside many of their compounds, so one that has been made can seem unstable, most of all where that element is among its competing phases. In our tests, the formation energies of CoSb, Co₂P, Zr₂Co, HfCo₂, FeGe, FeSi and Cr₃Si lay about 0.1 to 0.2 eV per atom above measured ones, but those of Pt's alloys with Cr or Fe (CrPt₃, FePt, FePt₃ and Fe₃Pt) lay about as far below.", "r²SCAN can give a metal moments that are too large, or that the real one lacks, and can choose the wrong order."], "values": {"formation_energy_eV_per_atom": -0.143, "energy_above_hull_meV_per_atom": 142, "cohesive_energy_eV_per_atom": 4.33, "band_gap_eV": 0.0, "states_at_fermi_level_per_eV_per_atom": 0.47, "unenhanced_sommerfeld_coefficient_mJ_per_K2_per_mol_of_atoms": 1.1, "density_g_per_cm3": 5.94, "volume_Å3_per_atom": 16.79, "magnetic_order": "antiferromagnetic", "kind_of_order_is_decided_in_this_method": true, "net_moment_μB_per_formula_unit": 0.0, "dimensions_of_bonding": 3, "is_polar": false, "nearest_neighbours_Å": {"Fe–Al": 2.58, "La–Al": 3.05}, "neighbours": {"La": "6 Al at 3.05 Å and 12 Fe at 3.36 Å", "Fe": "4 Al at 2.58 Å, 4 Fe at 2.64 Å and 4 La at 3.36 Å [icosahedron]", "Al": "6 Fe at 2.58 Å, 3 Al at 3.05 Å and 3 La at 3.05 Å"}, "lowest_mixture_of_other_formulas": [{"formula": "Fe5Al", "space_group": "C2/m", "share_of_atoms": 0.6, "formation_energy_eV_per_atom": -0.138, "structure_is_by_analogy": true}, {"formula": "LaAl", "space_group": "Cmcm", "share_of_atoms": 0.2, "formation_energy_eV_per_atom": -0.466, "structure_is_from": "the Materials Project"}, {"formula": "LaAl2", "space_group": "Fd-3m", "share_of_atoms": 0.2, "formation_energy_eV_per_atom": -0.541, "structure_is_from": "the Materials Project"}], "energy_above_that_mixture_meV_per_atom": 142}, "structure": {"cell": {"a": 5.287, "c": 4.162}, "sites": [["La", "1a", 0, 0, 0], ["Fe", "3g", 0.5, 0, 0.5], ["Al", "2c", "1/3", "2/3", 0]], "relaxed_in": "r²SCAN", "before_relaxation": {"source": "a calculated one from the Alexandria database", "space_group": "P6/mmm", "cell": {"a": 5.28, "c": 4.07}, "sites": [["La", "1a", 0, 0, 0], ["Fe", "3g", 0.5, 0, 0.5], ["Al", "2c", "1/3", "2/3", 0]]}}, "run_times": {"relaxation_and_ground_state": ["The learned potential PET-OMat, first guess at the structure, which DFT may not use (6 atoms): 10 s on 4 vCPUs (AMD EPYC).", "r²SCAN single point, 2 runs (6 atoms, spin-polarised): 11 s (150 k-points) and 18 s (640 k-points, light settings) on 4 vCPUs (AMD EPYC).", "r²SCAN relaxation (6 atoms, 441 k-points, spin-polarised, 6 steps): 15 s on 4 vCPUs (AMD EPYC).", "r²SCAN relaxation (12 atoms, 180 k-points, spin-polarised, 6 steps): 25 s on 16 vCPUs (AMD EPYC).", "r²SCAN single point, 6 runs: from 7 s (6 atoms, 640 k-points, light settings) to 21 s (6 atoms, 640 k-points, spin-polarised, light settings) on 4 vCPUs (AMD EPYC), summing to 81 s.", "r²SCAN single point, 7 runs (12 atoms, spin-polarised): from 7 s (600 k-points) to 20 s (432 k-points) on 16 vCPUs, summing to 98 s.", "r²SCAN single point with band energies (12 atoms, 600 k-points, bands at 112 k-points, spin-polarised): 19 s on 16 vCPUs (Intel Xeon).", "Together these used 47 vCPU-minutes."]}}